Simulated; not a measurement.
{"formula": "Ni5Pt3", "space_group": "Cmmm", "property": "surface energy and work function", "of": {"face": "(0 0 1)", "terminations": ["Ni2Pt2, with Ni3Pt at 1.87 Å beneath it as cut", "Ni3Pt, with Ni2Pt2 at 1.87 Å beneath it as cut"]}, "method": {"name": "r²SCAN on a slab", "program": "dft", "known_error": "In our r²SCAN tests on four faces of Fe and Ni, work functions were 0.25 to 1.0 eV too low, and Fe's mean surface energy matched measurement; other magnets' are untested."}, "notes": ["The slab was started in the crystal's magnetic order, and no other was tried at the face.", "The surface stress is rough: in our test on one face of a metal, it went from 0.8 to 1.9 N/m with the mesh and the thickness.", "The moments are sizes, for each element's outermost atoms, however deep those lie. Each is within a sphere whose radius is about 0.4 of its atom's shortest bond, so a change in that bond at the face changes the value by that alone.", "The cut breaks 29.8 Ni–Pt (2.58 to 2.59 Å), 22.3 Ni–Ni (2.60 to 2.64 Å) and 7.4 Pt–Pt (2.70 Å) bonds per nm², for the two new faces together.", "The slab's two sides differ, so its energy and stress are their means, and any pair of numbers is in the order of the terminations.", "The slab is bare and stoichiometric. A learned potential (PET-OMat) chose its cut and starting positions, from which r²SCAN relaxed it, with its middle held. A reconstruction may have been missed, and no other thickness was tried.", "The values leave out spin–orbit coupling.", "The remaining notes are on the crystal's structure and ground state.", "r²SCAN can give a metal moments that are too large, or that the real one lacks, and can choose the wrong order."], "structure": {"cell": {"a": 7.197, "b": 7.467, "c": 3.736}, "sites": [["Ni", "2a", 0, 0, 0], ["Ni", "4e", 0.25, 0.25, 0], ["Ni", "4h", 0.2504, 0, 0.5], ["Pt", "2b", 0.5, 0, 0], ["Pt", "4j", 0, 0.2387, 0.5]], "relaxed_in": "r²SCAN", "starting_structure": "a calculated one from the Alexandria database", "slab": {"atoms": 24, "thickness_A": 11.2, "surface_cell": {"a": 5.19, "b": 5.19, "gamma": 92.1}}}, "values": {"mean_surface_energy_J_per_m2": 2.28, "work_function_eV": [5.28, 5.13], "mean_tensile_surface_stress_averaged_over_directions_N_per_m": 2.1, "outer_atoms_move_out_from_slab_middle_A": [{"Ni": -0.11, "Pt": -0.03}, {"Ni": -0.1, "Pt": 0.03}], "moment_within_spheres_of_topmost_atoms_μB": [{"Ni": 1.02, "Pt": 0.36}, {"Ni": 0.98, "Pt": 0.36}], "their_moment_within_spheres_in_the_crystal_μB": [{"Ni": 0.94, "Pt": 0.39}, {"Ni": 0.93, "Pt": 0.41}]}, "ground_state": {"method": "r²SCAN", "program": "dft", "energy_above_hull_meV_per_atom": 13, "magnetic_order": "ferromagnetic"}, "run_times": {"this_property": ["The learned potential PET-OMat, first guess at the structure, which DFT may not use (8 atoms): 8 s on 4 vCPUs (AMD EPYC).", "The learned potential PET-OMat, screening and relaxations of candidate slabs, 3 runs (at most 96 atoms): from 33 s (1 face) to 2.2 min (12 faces) on 16 vCPUs (Intel Xeon), summing to 3.4 min.", "r²SCAN relaxation in a fixed cell, 4 runs (spin-polarised, cell with vacuum): from 97 s (40 atoms, 28 k-points, 4 steps) to 2.0 min (32 atoms, 35 k-points, 5 steps) on 16 vCPUs, summing to 7.3 min.", "r²SCAN single point, 8 runs (spin-polarised): from 17 s (8 atoms, 2,178 k-points) to 5.3 min (40 atoms, 66 k-points, cell with vacuum) on 16 vCPUs, summing to 15 min.", "Together these used 6.9 vCPU-hours.", "These runs were for 4 cuts of its faces together."]}}